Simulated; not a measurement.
{"title": "Selective deposition: a molecule's loss from a full layer of BuSH [butanethiol] on bare cubic TaN(100), distorted, by NH₃ [ammonia]", "notation": "A star marks what is bound to the surface. Where an atom or a bond is called the face's, it may be the layer's.", "scope": "Only a few sorts of loss were searched, and “the by-product” is whatever leaves the layer. The co-reactant has to react within the layer. Any that splits elsewhere on the metal and diffuses in is left out. No other isomer of what leaves was searched.", "series": [{"series": "Selective deposition: a molecule's loss from a layer of BuSH [butanethiol] on each surface, by NH₃ [ammonia]", "what_changes": "the surface"}, {"series": "Selective deposition: a molecule's loss from a layer of each inhibitor on bare cubic TaN(100), distorted, by NH₃ [ammonia]", "what_changes": "the inhibitor"}, {"series": "Selective deposition: a molecule's loss from a layer of BuSH [butanethiol] on bare cubic TaN(100), distorted, by each co-reactant", "what_changes": "the co-reactant"}], "method": {"slab": "The slab was cut from the bulk crystal, with 3 atomic layers. The lowest is held at the bulk's places. The best arrangements from annealing with the learned potential PET-MAD-S were at most 0.01 eV lower in DFT. It carries a layer of C₄H₉S from BuSH, held by S–Ta bonds (BuSH → C₄H₉S* + ½ H₂), with 8 in the cell, or 5.2 per nm². Learned potentials proposed that packing, and it's full by our own criterion. For each sort of loss up to three molecules were tried, from the half that the potential finds better held (or the nearest pairs, for a disulfide), and the easiest is given. A weaker one may go sooner, and the last ones later. For this record DFT relaxed all but the 32 held atoms of the slab's 208 (Ta₄₈C₃₂H₇₂N₄₈S₈), in a periodic cell of 12.41 by 12.41 Å at 90° (1.54 nm²) that is 27.5 Å high.", "dft": "Plane-wave PAW DFT, with a cutoff of 510 eV (around which the plane waves fade out), a 3×3 mesh of k-points centred on Γ, Gaussian smearing of 0.2 eV and a dipole correction. Each gas is one molecule in a box, at the same cutoff. Structures were converged on r²SCAN+rVV10's own forces, to 0.03 eV/Å unless a doubt says otherwise, by our optimiser, in which a learned potential only chooses the next point. Each energy is then a single point with a search for lower electronic states, magnetic ones included. The values in optB88-vdW, rev-vdW-DF2 and RPBE are such single points on r²SCAN+rVV10's structures, and not those methods' own minima or saddles. RPBE has no dispersion term, so can put a state that dispersion binds, as it does a large adsorbed molecule, far too high.", "search_for_poses": "The bound state is the lowest unreacted one that the searches for reactions met, so only places near the reacting sites were tried.", "search_for_reactions": "The sorts of reaction were chosen by rule, from the molecule's groups and the face's sites. Each was searched with the potential PET-MAD (PET-MAD-S 1.6, learned from r²SCAN without spin), with D3(BJ) added, from many docked starts at a few sites of each kind, by climbing from half-made bonds and by driving them. It would flatten this face, so its forces on the face's atoms were shifted to vanish at DFT's structure. DFT followed the likeliest paths of the likeliest sorts, going by their tops and by how firmly their products are held. A product is its own path's, and a lower one may lie at another site. A saddle has a negative curvature in DFT, and was followed down on both sides. No barrier was searched for between the gas, the bound state and a path's own start. A lower path, or another reaction altogether, may exist.", "warnings": "The optimiser's points go through the program's interface for dynamics, which can warn of a trajectory's energy whenever the search jumps to an unrelated structure. A real change of electronic state at a given structure shows against its single point, and is then listed as a doubt.", "states": "All of these are r²SCAN+rVV10's, unless a key names another method. An atom's number is its place in the cell, and a bonded neighbour is any atom within about 1.3 times the sum of the covalent radii, which at a saddle can be a mere contact. Energies count from the surface before the step, with any arriving gas far away. An imaginary wavenumber is from DFT's curvature along a direction that the optimiser's model gave, so its size is a lower limit. Atoms' moments are Hirshfeld's. Where a molecule has no bound empty level, its LUMO is a state of its box. A d band's centre is taken from 10 eV below the Fermi level to 5 eV above. The dipole is the whole cell's, and is positive where its positive end is on top. Lists of vibrations hold the other atoms still, and so can give a smaller imaginary one. Positions are those of the molecule and the atoms that hold it, with the vacuum along +z."}, "known_errors": ["This method's transition states missed our check against measurements: r²SCAN+rVV10 put 18 of 19, mostly of small molecules on silicon and metals, lower against the gas than experiments do, and was off by 0.38 eV on average (76% of their mean size, or 3.7 decades in a rate at 250 °C), and rev-vdW-DF2 by 0.30 eV (59%). A second check judged r²SCAN+rVV10's mean errors by pass marks that we fixed beforehand. Its measurements are mostly of small molecules, and its desorptions mostly of weakly bound ones, near 200 K. The 55 free-energy barriers to desorption from metals were 22% off, mostly too high, which passes, but is no better than guessing one value for all (rev-vdW-DF2 was 30% off, mostly too low, and misses). Without Au and Ag r²SCAN+rVV10's error is 32%, which would miss. The 31 on bare oxides and graphite were 18% off, which passes (rev-vdW-DF2 was 29% off, and misses). The 20 prefactors of desorption were 1.5 decades off, mostly too high, which only just passes, but is no better than guessing one value for all. The 16 free-energy barriers to a first reaction on metals were 26% off, mostly too low, which misses (rev-vdW-DF2 was 26% off, mostly too low, and misses). The 14 free-energy barriers to a layer's decomposition on metals were 51% off, mostly too high, which misses, and is no better than guessing one value for all (rev-vdW-DF2 was 50% off, and misses). The worst was four times too high, in a perfect layer that left its fragments no free site, and 3 more layers gave no value. The 10 chances that a precursor reacts at a collision were 4.2 decades off, too high in 8, which misses, and is no better than guessing one value for all (rev-vdW-DF2 was 4.0 decades off, too high in 8, and misses). About half of those references are our estimates from the dose that saturates a face, whereas the calculation is for its best site. The 12 chances that H₂ or CH₄ reacts at a collision with a metal were 1.6 decades off, too high in 12, which passes (rev-vdW-DF2 was 1.0 decades off, too high in 10, and passes). The 43 full layers' densities were 27% off, which misses. On metals the outcome was right for 42 of 43 molecules that react on heating, and 18 of 27 that leave whole, which misses. Another 5 of its slowest cases hadn't ended. No rate was checked for a precursor of Mo, Ru or Hf, on a native oxide, or for any precursor on a layer.", "Outside the rates, energies are electronic ones, extrapolated to no smearing, with no zero-point, thermal or entropy terms and no spin–orbit coupling. They hold for this slab and coverage, and the slab's size wasn't varied for this case.", "The layer is one small, perfect patch, and its neighbours' rearranging adds noise to every energy. A molecule beside a gap, a step or an earlier loss may go much sooner. One that has made further bonds to the face or to its neighbours, which this layer leaves out, may go much later.", "These are calculated steps on ideal slabs, and no forecast of whether or where a film grows, even where the methods agree. A rule that we built on such steps called 22 of 50 published cases of selective deposition rightly (44%), where always saying “no selectivity” gets 25.", "The TaN(100) slab isn't in its lowest form. The values here count from the slab as it was prepared, unless they say otherwise. We didn't test whether a state has taken a lower form.", "Our TaN(100) has only three planes, which may be too few. "], "doubts": ["Real cubic TaN has vacancies. This perfect, thin slab distorts, which lifts one top N in four and lowers the energy by about 0.17 eV for each top Ta. That pattern is this cell's, not a measured one, and an adsorbate can change it.", "Some of these results are doubtful; see the notes after them."], "binding": {"value": {"quantity": "adsorption energy, which is negative where it binds. With its sign turned it's the barrier to desorption, if none lies in the way of adsorption", "eV": {"r²SCAN+rVV10": -0.29, "optB88-vdW": 0.05, "rev-vdW-DF2": 0.0, "RPBE": 0.93}, "agreement": "The slab's 3 methods with dispersion disagree on the sign, and span 0.34 eV, or 117% of r²SCAN+rVV10's value. RPBE, without dispersion, has the opposite sign to r²SCAN+rVV10."}, "held_by": "1 bond between its N and the face's Ta and 3 hydrogen bonds between its H and the face's S", "shortest_distances_Å": {"its N to the face's Ta": 2.21, "its H to the face's S": 2.13}, "states": {"the surface alone": {"bonded_neighbours_Å": {"Ta66": "N81 2.13, N94 2.20, N93 2.21, N50 2.26, N82 2.28, S199 2.61", "S199": "C198 1.83, Ta66 2.61, Ta78 2.64"}, "bader_charges_e": {"Ta66": 1.96, "S199": -0.54}, "work_function_eV": 3.38, "d_band_centres_from_the_fermi_level_eV": {"Ta66": 0.03}, "dipole_e_Å": -0.04}, "the free molecule": {"bonded_neighbours_Å": {"N209": "H211 1.01, H210 1.01, H212 1.01", "H210": "N209 1.01"}, "bader_charges_e": {"N209": -1.05, "H210": 0.35}, "homo_lumo_gap_eV": {"r²SCAN+rVV10": 6.23}}, "the bound molecule": {"bonded_neighbours_Å": {"Ta66": "N81 2.09, N82 2.17, N209 2.21, N50 2.22, N94 2.23, N93 2.27", "S199": "C198 1.84, Ta78 2.46", "N209": "H212 1.01, H211 1.02, H210 1.04, Ta66 2.21", "H210": "N209 1.04"}, "bader_charges_e": {"Ta66": 2.09, "S199": -0.54, "N209": -1.21, "H210": 0.44, "sum over the atoms from the gas": 0.04}, "work_function_eV": 3.23, "dipole_e_Å": 0.08}}, "vibrations": {"method": "r²SCAN+rVV10, harmonic, with imaginary wavenumbers written as negative", "moving_atoms": "H3N", "zero_point_energy_less_the_reactants_eV": 0.13, "wavenumbers_per_cm": [3512, 3400, 3084, 1632, 1602, 1234, 749, 704, 432, 369, 286, 202]}, "positions_Å": "N50 4.67 7.54 8.03; Ta66 4.71 7.81 10.24; Ta78 1.63 7.68 10.42; N81 6.27 6.43 10.38; N82 6.30 9.27 10.33; N93 3.14 6.17 10.44; N94 3.10 9.34 10.40; C198 2.54 6.06 13.59; S199 1.73 7.54 12.87; N209 4.77 8.05 12.44; H210 3.79 8.07 12.79; H211 5.29 7.31 12.91; H212 5.19 8.94 12.66"}, "reactions": [{"sort": "the group's replacement by the co-reactant", "equation": "C₄H₉S* + NH₃ → BuSH + NH₂*", "reacting_bonds": {"where_the_path's_search_began": "at a Ta atom bonded to five N and one S, for the first molecule that was tried", "bonds_to_form": ["H210–S199"], "bonds_to_break": ["N209–H210"], "pairs_that_the_search_drew_together": ["N209–Ta66"], "bonds_free_to_break_or_stay": ["S199–Ta66", "S199–Ta78"]}, "outcome": "One saddle was found on the path.", "doubts": ["Some of these results are doubtful; see the notes after them."], "values": [{"quantity": "barrier, from the bound molecule to the highest saddle", "eV": {"r²SCAN+rVV10": 0.91, "optB88-vdW": 0.88, "rev-vdW-DF2": 0.9, "RPBE": 0.96}, "agreement": "The slab's 3 methods with dispersion span 0.03 eV, or 3% of r²SCAN+rVV10's value."}, {"quantity": "energy of the highest saddle, from the reactants apart", "eV": {"r²SCAN+rVV10": 0.63, "optB88-vdW": 0.93, "rev-vdW-DF2": 0.9, "RPBE": 1.89}, "agreement": "The slab's 3 methods with dispersion agree on the sign, and span 0.30 eV, or 48% of r²SCAN+rVV10's value. RPBE, without dispersion, has the same sign as r²SCAN+rVV10."}, {"quantity": "reaction energy with all the products on the surface, from the reactants apart", "eV": {"r²SCAN+rVV10": 0.62, "optB88-vdW": 0.92, "rev-vdW-DF2": 0.9, "RPBE": 1.89}, "agreement": "The slab's 3 methods with dispersion agree on the sign, and span 0.30 eV, or 48% of r²SCAN+rVV10's value. RPBE, without dispersion, has the same sign as r²SCAN+rVV10."}, {"quantity": "reaction energy with the by-product in the gas, from the reactants apart", "eV": {"r²SCAN+rVV10": 1.82, "optB88-vdW": 2.2, "rev-vdW-DF2": 1.96, "RPBE": 0.86}, "agreement": "The slab's 3 methods with dispersion agree on the sign, and span 0.38 eV, or 21% of r²SCAN+rVV10's value. RPBE, without dispersion, has the same sign as r²SCAN+rVV10."}, {"quantity": "desorption energy of the by-product, which includes the surface's relaxation afterwards, with no barrier searched for", "eV": {"r²SCAN+rVV10": 1.2, "optB88-vdW": 1.28, "rev-vdW-DF2": 1.06, "RPBE": -1.02}, "agreement": "The slab's 3 methods with dispersion agree on the sign, and span 0.22 eV, or 18% of r²SCAN+rVV10's value. RPBE, without dispersion, has the opposite sign to r²SCAN+rVV10."}], "states": [{"state": "the path's start", "is": "a minimum", "energy_eV": -0.29, "lengths_Å": {"H210–S199": 2.13, "N209–H210": 1.04, "N209–Ta66": 2.21, "S199–Ta66": 3.98, "S199–Ta78": 2.46}, "bonded_neighbours_Å": {"Ta66": "N81 2.09, N82 2.17, N209 2.21, N50 2.22, N94 2.23, N93 2.27", "Ta78": "N93 2.13, N89 2.18, N90 2.19, N94 2.22, N62 2.35, S199 2.46", "S199": "C198 1.84, Ta78 2.46", "N209": "H212 1.01, H211 1.02, H210 1.04, Ta66 2.21", "H210": "N209 1.04"}, "bader_charges_e": {"Ta66": 2.09, "Ta78": 2.14, "S199": -0.54, "N209": -1.21, "H210": 0.44, "sum over the atoms from the gas": 0.04}, "work_function_eV": 3.23, "dipole_e_Å": 0.08}, {"state": "the saddle", "is": "a saddle", "energy_eV": 0.63, "lengths_Å": {"H210–S199": 1.36, "N209–H210": 2.08, "N209–Ta66": 2.01, "S199–Ta66": 3.94, "S199–Ta78": 2.64}, "angles_deg": {"N209–H210–S199": 133, "Ta66–S199–H210": 50, "Ta78–S199–H210": 90}, "imaginary_wavenumber_per_cm": 113, "bonded_neighbours_Å": {"Ta66": "N209 2.01, N81 2.08, N82 2.17, N94 2.23, N93 2.25, N50 2.34", "Ta78": "N93 2.14, N89 2.16, N90 2.18, N62 2.24, N94 2.25, S199 2.64", "S199": "H210 1.36, C198 1.83, Ta78 2.64", "N209": "H212 1.01, H211 1.01, Ta66 2.01", "H210": "S199 1.36"}, "bader_charges_e": {"Ta66": 2.31, "Ta78": 2.05, "S199": -0.12, "N209": -1.26, "H210": 0.06}, "work_function_eV": 3.11, "dipole_e_Å": 0.19}, {"state": "the path's end", "is": "a minimum", "energy_eV": 0.62, "lengths_Å": {"H210–S199": 1.35, "N209–H210": 2.43, "N209–Ta66": 1.99, "S199–Ta66": 4.0, "S199–Ta78": 2.64}, "bonded_neighbours_Å": {"Ta66": "N209 1.99, N81 2.08, N82 2.18, N94 2.23, N93 2.25, N50 2.35", "Ta78": "N93 2.14, N89 2.16, N90 2.18, N62 2.23, N94 2.24, S199 2.64", "S199": "H210 1.35, C198 1.83, Ta78 2.64", "N209": "H212 1.01, H211 1.01, Ta66 1.99", "H210": "S199 1.35"}, "bader_charges_e": {"Ta66": 2.32, "Ta78": 2.05, "S199": -0.06, "N209": -1.26, "H210": -0.01}, "work_function_eV": 3.07, "dipole_e_Å": 0.22}, {"state": "the surface after the step", "is": "a minimum", "lengths_Å": {"N209–Ta66": 1.98}, "bonded_neighbours_Å": {"Ta66": "N209 1.98, N81 2.08, N94 2.21, N82 2.21, N93 2.22, N50 2.36", "Ta78": "N62 2.07, N90 2.11, N89 2.14, N93 2.17, N94 2.23", "N209": "H212 1.01, H211 1.01, Ta66 1.98"}, "bader_charges_e": {"Ta66": 2.36, "Ta78": 2.06, "N209": -1.26}, "moments_muB": {"cell": 0.52, "Ta66": 0.0, "Ta78": 0.05, "N209": 0.0}, "work_function_eV": 3.29, "dipole_e_Å": 0.08}, {"state": "the leaving gas", "is": "a molecule of C₄H₁₀S", "lengths_Å": {"H210–S199": 1.34}, "bonded_neighbours_Å": {"S199": "H210 1.34, C198 1.82", "H210": "S199 1.34"}, "bader_charges_e": {"S199": 0.0, "H210": -0.06}, "homo_lumo_gap_eV": {"r²SCAN+rVV10": 5.43}}], "vibrations_at_its_top": {"method": "r²SCAN+rVV10, harmonic, with imaginary wavenumbers written as negative", "moving_atoms": "C4H12NS", "zero_point_energy_less_the_reactants_eV": -0.01, "wavenumbers_per_cm": [3567, 3454, 3127, 3091, 3077, 3066, 3047, 3014, 3010, 3004, 2983, 2506, 1514, 1496, 1491, 1476, 1459, 1436, 1397, 1376, 1325, 1313, 1281, 1239, 1205, 1109, 1084, 1059, 1014, 945, 882, 864, 791, 742, 690, 644, 587, 552, 525, 482, 428, 336, 321, 270, 252, 228, 191, 150, 133, 110, 102, 53, 43, -124]}, "positions_Å": {"the saddle": "N50 4.65 7.56 8.10; N62 1.52 7.99 8.06; Ta66 4.72 7.81 10.42; Ta78 1.59 7.67 10.28; N81 6.28 6.44 10.44; N82 6.31 9.28 10.28; N89 -0.08 6.31 10.33; N90 0.02 9.16 10.52; N93 3.14 6.20 10.38; N94 3.09 9.34 10.43; C195 2.26 6.67 17.42; C196 2.74 6.86 15.99; C197 2.21 5.78 15.06; C198 2.61 5.98 13.60; S199 1.68 7.40 12.91; H200 1.17 6.71 17.47; H201 2.57 5.70 17.81; H202 2.65 7.44 18.09; H203 3.84 6.86 15.95; H204 2.43 7.85 15.62; H205 2.58 4.81 15.39; H206 1.11 5.74 15.13; H207 2.38 5.10 13.00; H208 3.66 6.21 13.48; N209 4.76 7.99 12.42; H210 2.76 8.22 12.96; H211 5.36 7.39 12.97; H212 4.72 8.92 12.84", "the surface after the step": "N50 4.64 7.56 8.13; N62 1.54 7.98 8.08; Ta66 4.66 7.75 10.48; Ta78 1.55 7.73 10.14; N81 6.27 6.44 10.50; N82 6.28 9.24 10.29; N89 -0.06 6.34 10.31; N90 0.02 9.15 10.45; N93 3.08 6.20 10.35; N94 3.10 9.32 10.41; N209 4.46 7.80 12.45; H211 4.85 7.09 13.06; H212 3.88 8.46 12.95"}, "notes_on_the_results": {"doubts": ["The relaxation of the adsorbed complex ran out of steps, with a largest force of 0.04 eV/Å.", "The single point of the surface after the step has a force of 0.19 eV/Å, where the run that made its structure had 0.02. That run had no spin, and the single point has moments."]}}], "rates": {"about": "Rates are by transition-state theory, from each named method's energies on r²SCAN+rVV10's structures, with a value for each temperature. The spread is the range of the methods' logarithms. rev-vdW-DF2 and optB88-vdW are close kin, so their agreement shows little. Gases are ideal, with their translation, rigid rotation, symmetry number and spin. Calculated vibrations are r²SCAN+rVV10's harmonic ones, of the whole molecule and of the surface's light atoms that it engages. A small imaginary one counts as real, and any under 50 cm⁻¹ is raised to that. Every site is taken to cover 0.2 nm², to match the calculated one, to ignore its neighbours and to trap each molecule that strikes it while it's empty. Desorption follows from that by detailed balance. “At once” marks a constant over kT/h, about 10¹³ s⁻¹, where this theory fails and no spread is given. A reaction's rate is how fast an unreacted site is converted for good, if that were its only reaction. A layer's group that leaves as a molecule counts as lost only once it's in the gas. The rate includes the wait for a molecule, so it can't exceed the collisions, and methods that all reach that limit may still differ on the barrier. Tunnelling, other conformers and a weakly bound molecule's free gliding are left out, so the spread isn't the whole error. These are single steps on an ideal face, and not rates of growth.", "celsius": [150, 250, 350, 450], "gas_pressure_Pa": 10, "log10_collisions_with_a_site_per_second": [4.8, 4.7, 4.7, 4.7], "the_whole_molecule": {"vibrations": "calculated", "entropy_of_adsorption_J_per_mol_K_at_250_C_and_1_bar": -164, "desorption": {"log10_rate_constant_per_second": {"r²SCAN+rVV10": ["at once", "at once", "at once", "at once"], "rev-vdW-DF2": ["at once", "at once", "at once", "at once"], "optB88-vdW": ["at once", "at once", "at once", "at once"]}}, "log10_share_of_sites_taken_if_it_did_not_react": {"r²SCAN+rVV10": [-10.3, -10.7, -11.0, -11.2], "rev-vdW-DF2": [-13.7, -13.5, -13.3, -13.2], "optB88-vdW": [-14.2, -13.9, -13.7, -13.5], "spread": [3.9, 3.2, 2.7, 2.3]}}, "reactions": [{"equation": "C₄H₉S* + NH₃ → BuSH + NH₂*", "vibrations": "calculated", "over_its_transition_state_from_the_bound_molecule": {"log10_prefactor_per_second_at_250_C": 13.5, "arrhenius_activation_energy_eV_at_250_C": {"r²SCAN+rVV10": 0.81, "rev-vdW-DF2": 0.8, "optB88-vdW": 0.78}, "log10_rate_constant_per_second": {"r²SCAN+rVV10": [3.9, 5.7, 7.0, 7.9], "rev-vdW-DF2": [4.0, 5.8, 7.1, 8.0], "optB88-vdW": [4.2, 6.0, 7.2, 8.1], "spread": [0.3, 0.3, 0.2, 0.2]}}, "log10_reverse_rate_constant_per_second": {"r²SCAN+rVV10": [12.6, 12.6, 12.6, 12.6], "rev-vdW-DF2": [12.7, 12.7, 12.7, 12.7], "optB88-vdW": [12.6, 12.6, 12.6, 12.6], "spread": [0.1, 0.1, 0.1, 0.1]}, "desorption_of_its_by_product": {"log10_prefactor_per_second_at_250_C": 18.6, "arrhenius_activation_energy_eV_at_250_C": {"r²SCAN+rVV10": 1.09, "rev-vdW-DF2": 0.95, "optB88-vdW": 1.17}, "log10_rate_constant_per_second": {"r²SCAN+rVV10": [5.7, 8.2, 9.8, 11.0], "rev-vdW-DF2": [7.4, 9.5, 11.0, 12.0], "optB88-vdW": [4.7, 7.4, 9.2, 10.5], "spread": [2.7, 2.1, 1.8, 1.5]}}, "log10_chance_that_a_colliding_molecule_reacts_before_it_leaves": {"r²SCAN+rVV10": [-18.1, -14.2, -11.5, -9.6], "rev-vdW-DF2": [-19.8, -15.6, -12.7, -10.7], "optB88-vdW": [-22.7, -17.9, -14.6, -12.2], "spread": [4.6, 3.7, 3.1, 2.6]}, "log10_rate_per_site_per_second": {"r²SCAN+rVV10": [-13.3, -9.4, -6.8, -4.9], "rev-vdW-DF2": [-15.0, -10.8, -8.0, -6.0], "optB88-vdW": [-17.9, -13.1, -9.9, -7.6], "spread": [4.6, 3.7, 3.1, 2.7]}}]}, "notes_on_the_results": {"doubts": ["The face has rearranged under the bound molecule, in that 1 of its Ta–S bonds parted. The binding includes that, and no barrier to it was searched for."]}, "run_times": ["r²SCAN+rVV10 relaxation, with the learned potential PET-MAD choosing the steps, 6 runs (197 to 212 atoms): 680 to 7,682 s each on 32 vCPUs (AMD EPYC, Intel Xeon).", "r²SCAN+rVV10 single point, with a search for lower electronic states, 8 runs (197 to 212 atoms): 937 to 3,406 s each on 32 vCPUs (AMD EPYC, Intel Xeon).", "r²SCAN+rVV10 relaxation of a molecule in the DFT code, with the learned potential PET-MAD choosing the steps, 2 runs (4 to 15 atoms): 13 to 50 s each on 8 vCPUs (AMD EPYC).", "r²SCAN+rVV10 single point of a molecule in the DFT code, with a search for lower electronic states, 2 runs (4 to 15 atoms): 14 to 48 s each on 8 vCPUs (AMD EPYC).", "search for the step's paths with the learned potential PET-MAD and D3(BJ) (212 atoms): 4,439 s on 32 vCPUs (AMD EPYC).", "r²SCAN+rVV10 search for saddles and their ends in the DFT code, with the learned potential PET-MAD choosing the steps (212 atoms): 28,574 s on 32 vCPUs (Intel Xeon).", "anneals by molecular dynamics, and relaxations with a learned potential, and not DFT (197 atoms): 28 s on one shared H100.", "rev-vdW-DF2 single point of a molecule in the DFT code, with a search for lower electronic states, 2 runs (4 to 15 atoms): 10 to 40 s each on 8 vCPUs (AMD EPYC, Intel Xeon).", "optB88-vdW single point of a molecule in the DFT code, with a search for lower electronic states, 2 runs (4 to 15 atoms): 10 to 41 s each on 8 vCPUs (AMD EPYC, Intel Xeon).", "RPBE single point of a molecule in the DFT code, with a search for lower electronic states, 2 runs (4 to 15 atoms): 6 to 24 s each on 8 vCPUs (AMD EPYC, Intel Xeon).", "rev-vdW-DF2 single point, with a search for lower electronic states (208 atoms): 843 s on 32 vCPUs (AMD EPYC).", "optB88-vdW single point, with a search for lower electronic states (208 atoms): 494 s on 32 vCPUs (AMD EPYC).", "RPBE single point, with a search for lower electronic states (208 atoms): 511 s on 32 vCPUs (AMD EPYC).", "rev-vdW-DF2 single points on 4 structures in the DFT code, with a search for lower electronic states (212 atoms): 1,965 s on 32 vCPUs (AMD EPYC).", "optB88-vdW single points on 4 structures in the DFT code, with a search for lower electronic states (212 atoms): 2,729 s on 32 vCPUs (AMD EPYC).", "RPBE single points on 4 structures in the DFT code, with a search for lower electronic states (212 atoms): 7,820 s on 32 vCPUs (Intel Xeon).", "r²SCAN+rVV10 force constants by finite differences in the DFT code, 7 runs (197 to 212 atoms): 1,790 to 6,191 s each on 32 vCPUs (AMD EPYC, Intel Xeon).", "r²SCAN+rVV10 force constants by finite differences in the DFT code, 2 runs (4 to 15 atoms): 52 to 782 s each on 8 vCPUs (AMD EPYC, Intel Xeon)."]}